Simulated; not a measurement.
{"formula": "MgSiO3", "space_group": "R-3", "property": "surface energy and band edges", "of": {"face": "(1 0 -1 1)", "termination": "O, with Si at 0.44 Å beneath it as cut"}, "method": {"name": "r²SCAN on a slab, with HSE06 for the band edges that are marked so", "program": "dft", "known_error": "In our tests on ten faces, ionisation energies were on average 0.4 eV off in HSE06 and 0.8 in r²SCAN, and up to 1.1 and 1.7 too low (MgO), and seven faces' affinities 0.3 and 0.4 eV off on average, and up to 0.9 and 1.2; the surface energy is untested."}, "notes": ["The band edges are the crystal's own, and leave out the face's states in the gap.", "The cut breaks 17.9 Si–O (1.76 to 1.83 Å) and 9.0 Mg–O (2.17 Å) bonds per nm², for the two new faces together.", "The slab is bare and stoichiometric. A learned potential (PET-OMat) chose its cut and starting positions, from which r²SCAN relaxed it, with its middle held. A reconstruction may have been missed.", "The remaining notes are on the crystal's structure and ground state.", "The gap in r²SCAN is typically 20 to 30% too narrow, by our tests."], "caution": "Some of these results are doubtful; see the notes after them.", "structure": {"cell": {"a": 4.731, "c": 13.562}, "sites": [["Mg", "6c", 0, 0, 0.1404], ["Si", "6c", 0, 0, 0.3422], ["O", "18f", 0.0113, 0.3807, 0.9264]], "relaxed_in": "r²SCAN", "starting_structure": "a calculated one from the Materials Project", "slab": {"atoms": 50, "thickness_A": 19.6, "surface_cell": {"a": 4.73, "b": 5.28, "gamma": 116.6}}}, "values": {"surface_energy_J_per_m2": 1.3, "ionisation_energy_eV": 9.0, "electron_affinity_eV": 1.9, "ionisation_energy_hse06_eV": 9.82, "electron_affinity_hse06_eV": 1.68, "gap_at_face_eV": 5.31, "filled_surface_states_above_valence_top_eV": 0.73, "empty_surface_states_below_conduction_bottom_eV": 1.05, "tensile_surface_stress_averaged_over_directions_N_per_m": -0.2, "outer_atoms_move_out_from_slab_middle_A": {"O": 0.21}}, "ground_state": {"method": "r²SCAN", "program": "dft", "energy_above_hull_meV_per_atom": 109, "magnetic_order": "none"}, "notes_on_the_results": {"notes": ["The face's states suggest that broken Si–O bonds are left dangling, and a face that rebonds can have a far lower energy and other band edges.", "The gap is wider than any in our tests, so the band edges may be off by more than in those.", "The remaining notes are on the crystal's structure and ground state.", "The crystal lies 109 meV per atom above another structure of this formula, a measured one (COD 1548551) in space group P2_1/c."]}, "run_times": {"this_property": ["The learned potential PET-OMat, first guess at the structure, which DFT may not use (10 atoms): 8 s on 4 vCPUs (AMD EPYC).", "The learned potential PET-OMat, screening and relaxations of candidate slabs, 3 runs (at most 128 atoms): from 47 s (1 face) to 8.6 min (13 faces) on 16 vCPUs, summing to 10 min.", "r²SCAN relaxation in a fixed cell, 6 runs (16 k-points, cell with vacuum): from 8 s (30 atoms, 4 steps) to 26 s (50 atoms, 8 steps) on 16 vCPUs (AMD EPYC), summing to 89 s.", "r²SCAN single point, 5 runs (cell with vacuum): from 8 s (30 atoms, 20 k-points) to 17 s (50 atoms, 20 k-points) on 16 vCPUs (AMD EPYC), summing to 60 s.", "r²SCAN single point, 7 runs: from 6 s (10 atoms, 140 k-points) to 17 s (30 atoms, 25 k-points, cell with vacuum) on 4 vCPUs (AMD EPYC), summing to 71 s.", "r²SCAN single point with band energies, 3 runs (50 atoms, cell with vacuum): from 11 s (25 k-points, bands at 14 k-points) to 32 s (20 k-points, bands at 38 k-points) on 16 vCPUs (AMD EPYC), summing to 73 s.", "r²SCAN single point with band energies, 2 runs (10 atoms, bands at 1 k-point): 4 s (4×4×4 k-mesh) and 4 s (98 k-points) on 4 vCPUs (AMD EPYC).", "HSE06 single point with band energies (10 atoms, 4×4×4 k-mesh, bands at 1 k-point): 7 s on 16 vCPUs (AMD EPYC).", "HSE06 single point, 3 runs (30 atoms, 9 k-points, cell with vacuum): 20 to 23 s each on 16 vCPUs (AMD EPYC), summing to 65 s.", "Together these used 4.1 vCPU-hours.", "These runs were for 3 cuts of its faces together."]}}